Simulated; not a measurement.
{"formula": "CuZn3InS5", "space_group": "P1", "property": "point defect", "of": {"defect": "Sn on In's site", "site": ["In", "1a", 0.9978, 0.5984, 0.1997]}, "method": {"name": "HSE06 supercell at one k-point, with the atoms held where r²SCAN left them after a search in PBEsol, and corrected for its size", "program": "VASP 6.6.1, with our DFT code for the band gap and the permittivities, and pydefect 0.10.1 for the correction"}, "notes": ["Charges from +1 to −1 were calculated, in a supercell of 80 atoms whose images lie 12.0 Å apart. There, at one mean-value k-point, away from Γ, VASP relaxed twelve defect structures with PBEsol, and then, with r²SCAN, the best at each charge that the defect held. A relaxation stops, often at its first step in the second functional, once it is predicted to gain under 4 meV more in the first or 8 meV in the second, and that gain is counted. One that runs out of steps may have up to 50 meV left. The size correction (after Kumagai and Oba) uses a static permittivity of 8.9 to 9.6 by axis. Of two sites it is on the one that is lowest at a charge of +1, by 0.12 eV in PBEsol. Its other charges were started only there, and on another site its levels may differ.", "Only the nearest neighbours are listed, so longer bonds may be left out.", "The remaining notes are on the crystal's structure and ground state.", "r²SCAN puts Cu's and Ag's filled d levels too high, so such a compound's gap is typically 0.6 to 1.1 eV too narrow, and can close."], "values": {"host_band_gap_eV": 2.18, "stable_charges": [1, -1], "further_charges_may_be_stable": true, "transition_levels": [{"charges": "+1/-1", "above_valence_band_eV": 1.58, "below_conduction_band_eV": 0.6}]}, "structure": {"cell": {"a": 6.321, "b": 6.658, "c": 10.172, "alpha": 109.11, "beta": 90.02, "gamma": 89.97}, "sites": [["Cu", "1a", 0, 0, 0], ["Cu", "1a", 0.4993, 0.8712, 0.3973], ["Zn", "1a", 0.0033, 0.2028, 0.4015], ["Zn", "1a", 0.4972, 0.265, 0.2067], ["Zn", "1a", 0.496, 0.4629, 0.5892], ["Zn", "1a", 0.4987, 0.6697, 0.0017], ["Zn", "1a", 0.9903, 0.4022, 0.7944], ["Zn", "1a", 0.9972, 0.7995, 0.598], ["In", "1a", 0.499, 0.0616, 0.7994], ["In", "1a", 0.9978, 0.5984, 0.1997], ["S", "1a", 0.3627, 0.9988, 0.0099], ["S", "1a", 0.3657, 0.4143, 0.7971], ["S", "1a", 0.3674, 0.7907, 0.5868], ["S", "1a", 0.3694, 0.1957, 0.3999], ["S", "1a", 0.3907, 0.6001, 0.2006], ["S", "1a", 0.8624, 0.88, 0.4077], ["S", "1a", 0.8675, 0.2478, 0.1984], ["S", "1a", 0.8677, 0.6714, 0.9895], ["S", "1a", 0.8672, 0.4698, 0.5974], ["S", "1a", 0.8913, 0.0678, 0.8014]], "relaxed_in": "r²SCAN", "starting_structure": "a calculated one from the Materials Project"}, "ground_state": {"method": "r²SCAN", "program": "our DFT code", "energy_above_hull_meV_per_atom": 11, "magnetic_order": "none"}, "notes_on_the_results": {"notes": ["VASP then ran HSE06 on three of the defect's structures and on the perfect cell, with the atoms held. Those are the states that were stable in r²SCAN or might become so, and the hybrid hasn't tested any other charge. The valence-band top is the perfect cell's highest level, moved by r²SCAN's step from its k-point to the true top, and the gap of 2.2 eV is HSE06's by our DFT code.", "As the Fermi level rises through the gap, the defect's charge goes from +1 to −1. (+1/−1) lies 1.58 eV above the valence-band top and 0.60 eV below the conduction-band bottom. It takes more than one electron at once, but there the charge 0 lies 0.02 eV higher, so near that a negative U isn't shown.", "Counting from the valence-band top, the study from r²SCAN's energies, in the same gap, has (+1/0) at 1.43 eV; (0/−1) at 1.52 eV.", "At a charge of +1, it has 4 S at 2.44 Å, where In had 4 S at 2.48 Å. At a charge of −1, it has 4 S at 2.64 to 3.03 Å, where In had 4 S at 2.48 Å, and lies 0.3 Å off the site, and one S atom has moved 0.8 Å away from the defect's site."], "on_the_method": {"known_error": "Twenty donors' levels were 0.13 eV from measured ones on average, but the eight deeper than 0.1 eV were 0.3 off and the worst 1.2."}}, "run_times": {"this_property": ["Our DFT code, r²SCAN single point (20 atoms, 24 k-points): 15 s on 4 vCPUs (AMD EPYC 9R45).", "Our DFT code, HSE06 single point (20 atoms, 36 k-points): 3.3 min on 32 vCPUs (AMD EPYC).", "Our DFT code, r²SCAN single point with band energies (20 atoms, 75 k-points, bands at 4 k-points): 21 s on 16 vCPUs (AMD EPYC).", "Our DFT code, r²SCAN DFPT Γ-point phonons, permittivity and Born charges with their ground state (20 atoms, 60 k-points, further k-points of its own for the field's response): 7.4 min on 16 vCPUs (AMD EPYC).", "pydefect, finite-size charge corrections, 18 runs: 1 to 4 s each on 4 vCPUs, summing to 34 s.", "Its runs, timed or not, include those on the perfect crystal, and the semilocal search for the defect's structures."]}}